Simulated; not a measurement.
{"formula": "ScZr2Cu", "space_group": "Immm", "property": "Bader charges", "method": {"name": "r²SCAN, with Bader's analysis of the density", "program": "our DFT code", "known_error": "In our tests on over 100 crystals, our DFT code's and VASP's mean charges of an element differed by 0.01 e in the median, and by about 0.3 e at most, in perchlorates, where our DFT code's match a calculation with all the electrons."}, "notes": ["A Bader charge is not an oxidation state: in a salt it's usually smaller, and in an alloy it also counts how the atoms share the space.", "Our own script averages the atoms' charges, and gives any maximum of the density on a bond between two like atoms of a non-metal or metalloid to those atoms.", "Electrons between the atoms, as in an electride, count as an atom's unless the density has a maximum there."], "caution": "The crystal's structure or ground state is in some doubt; see the notes after the results.", "structure": {"cell": {"a": 3.285, "b": 4.797, "c": 10.413}, "sites": [["Sc", "2a", 0, 0, 0], ["Zr", "4j", 0.5, 0, 0.2877], ["Cu", "2c", 0.5, 0.5, 0]], "relaxed_in": "r²SCAN", "starting_structure": "a calculated one from the Alexandria database"}, "values": {"mean_charges_e": {"Sc": 1.39, "Zr": 0.12, "Cu": -1.62}, "mean_basin_volumes_Å3": {"Sc": 13.2, "Zr": 22.8, "Cu": 23.3}}, "ground_state": {"method": "r²SCAN", "program": "our DFT code", "energy_above_hull_meV_per_atom": 85, "magnetic_order": "none"}, "notes_on_the_results": {"notes": ["The remaining notes are on the crystal's structure and ground state.", "Another structure of this formula, one from Alexandria in space group I4/mmm, lies 35 meV per atom below the crystal."]}, "run_times": {"this_property": ["Our DFT code, r²SCAN single point with Bader charges (4 atoms, 2,560 k-points): 36 s on 4 vCPUs (Intel Xeon)."]}}